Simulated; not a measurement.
{"formula": "Ba2CoRhO6", "space_group": "I4/mmm", "property": "magnetic moments under pressure", "method": {"name": "r²SCAN+U (U = 2.3 eV on Co), from cells of slightly less and more volume with the shape and atoms relaxed, at 0 K", "program": "dft", "known_error": "In our tests of r²SCAN on three strongly magnetic metals, the net moment's fall with pressure was within 12% of the measured one in two of them, but three times too small in YFe₂, and in 29 crystals whose d ln m/d ln V was 1 or more, another meta-GGA found no magnetic order in half, and typically differed by a factor of two in the rest."}, "notes": ["The remaining notes are on the crystal's structure and ground state.", "r²SCAN+U can choose the wrong magnetic order, or give one to a crystal that really has none."], "caution": "The crystal's structure or ground state is in some doubt; see the notes after the results.", "structure": {"cell": {"a": 5.738, "c": 7.797}, "sites": [["Ba", "4d", 0, 0.5, 0.25], ["Co", "2a", 0, 0, 0], ["Rh", "2b", 0, 0, 0.5], ["O", "4e", 0, 0, 0.2438], ["O", "8h", 0.2586, 0.2586, 0]], "relaxed_in": "r²SCAN+U (U = 2.3 eV on Co)", "starting_structure": "a calculated one from the Alexandria database"}, "values": {"log_moment_slope_with_log_volume": 0.02, "hydrostatic_bulk_modulus_GPa": 143}, "ground_state": {"method": "r²SCAN+U", "program": "dft", "energy_above_hull_meV_per_atom": 29, "magnetic_order": "ferromagnetic", "kind_of_order_is_decided_in_this_method": false}, "notes_on_the_results": {"notes": ["With 2% less and more volume (steps of 0.02 in ln V), and the shape and atoms relaxed, in the same magnetic order, the pressure changes by +3.04 and −2.69 GPa, which is a bulk modulus of 143 GPa. Each 1% of volume changes a by 0.43% and c by 0.14%.", "The integral of the spin density's size, which is 0.61 μB per atom, changes by −0.04% when squeezed and by +0.05% when stretched, so d ln m/d ln V is 0.02. The net moment doesn't change.", "The remaining notes are on the crystal's structure and ground state.", "The Co and Rh ions lie on a symmetry axis and, by a rough count from the net moment, may have their d level partly filled, and no run started from a Jahn–Teller distortion that alternates from ion to ion. So r²SCAN+U could have missed a gap that needs such a distortion, or an order of the orbitals or charges.", "The crystal comes out as a metal with its U, which suits insulators: a U favours moments, and an order of charges or orbitals that would open a gap can be missed.", "The ground state leaves out spin–orbit coupling, which is strong on Rh, and can change or remove the moments, and with them the order and any gap."]}, "run_times": {"this_property": ["r²SCAN+U relaxation in a fixed cell, 5 runs (10 atoms, 9×9×9 k-mesh, spin-polarised): from 9 s (2 steps) to 15 s (4 steps) on 16 vCPUs, summing to 58 s."]}}